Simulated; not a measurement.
{"formula": "AgInTeS", "space_group": "Cc", "property": "point defect", "of": {"defect": "Sn on In's site"}, "method": {"name": "DD-RSH-CAM supercell at one k-point, with the atoms held where r²SCAN+rVV10 left them after a search in PBEsol, and corrected for its size", "program": "VASP 6.6.1, with our DFT code for the band gap and the permittivities, and pydefect 0.10.1 for the correction", "known_error": "Seventeen donors' levels were 0.19 eV from measured ones on average, but the six deeper than 0.1 eV were 0.4 off and the worst 1.7."}, "notes": ["Charges from +1 to −1 were calculated, in a supercell of 48 atoms whose images lie 11.4 Å apart. There, at one mean-value k-point, away from Γ, VASP relaxed eleven defect structures with PBEsol, and then, with r²SCAN+rVV10, the best at each charge that the defect held. A relaxation stops, often at its first step in the second functional, once it is predicted to gain under 4 meV more in the first or 8 meV in the second, and that gain is counted. One that runs out of steps may have up to 50 meV left. The size correction (after Kumagai and Oba) uses a static permittivity of 10.8 to 12.1 by axis.", "Only the nearest neighbours are listed, so longer bonds may be left out.", "The remaining notes are on the crystal's structure and ground state.", "r²SCAN+rVV10 puts Cu's and Ag's filled d levels too high, so such a compound's gap is typically 0.6 to 1.1 eV too narrow, and can close."], "caution": "Some of these results are doubtful; see the notes after them.", "structure": {"cell": {"a": 8.691, "b": 8.729, "c": 7.32, "beta": 124.99}, "sites": [["Ag", "4a", 0, 0.1568, 0], ["In", "4a", 0.0345, 0.3861, 0.5001], ["Te", "4a", 0.1433, 0.1172, 0.7469], ["S", "4a", 0.1464, 0.3856, 0.2531]], "relaxed_in": "r²SCAN+rVV10", "starting_structure": "a calculated one from the Open Quantum Materials Database"}, "values": {"host_band_gap_eV": 1.44, "stable_charges": [1, 0, -1], "transition_levels": [{"charges": "+1/0", "above_valence_band_eV": 1.36, "below_conduction_band_eV": 0.08}, {"charges": "0/-1", "above_valence_band_eV": 1.39, "below_conduction_band_eV": 0.05}]}, "ground_state": {"method": "r²SCAN+rVV10", "program": "our DFT code", "energy_above_hull_meV_per_atom": 34, "magnetic_order": "none"}, "repeats": [{"of": "the study of a defect in DD-RSH-CAM", "report": ["Our DFT code repeated one DD-RSH-CAM run for each charge that counts, on the structure that was picked from VASP's runs, with its own PAW files. Counting from the valence-band top, it has (+1/−1) at 1.37 eV, where VASP has (+1/0) at 1.36 eV; (0/−1) at 1.39 eV. VASP's values are in brackets. The gap, the step from the supercell's k-point to the true valence-band top and the permittivity weren't repeated. Our DFT code's orbitals weren't examined, so VASP's runs decide which states count."], "run_times": {"this_calculation": ["Our DFT code, DD-RSH-CAM single point, 4 runs (48 atoms, 1 k-point): from 4.3 min to 19 min (spin-polarised) on 16 vCPUs, summing to 43 min.", "pydefect, finite-size charge corrections, 2 runs: 2 s each on 4 vCPUs (Intel Xeon).", "Our DFT code, r²SCAN+rVV10 single point with band energies (8 atoms, 80 k-points, bands at 26 k-points): 20 s on 4 vCPUs (Intel Xeon).", "Together these used 11 vCPU-hours."]}}], "notes_on_the_results": {"notes": ["VASP then ran DD-RSH-CAM on three of the defect's structures and on the perfect cell, with the atoms held. Those are the states that were stable in r²SCAN or might become so, and the hybrid hasn't tested any other charge. The valence-band top is the perfect cell's highest level, moved by r²SCAN's step from its k-point to the true top, and the gap of 1.4 eV is DD-RSH-CAM's by our DFT code. These values leave out spin–orbit coupling, which narrows the ground state's gap by 0.05 eV. DD-RSH-CAM's share of exact exchange falls from 100% at short range to 12% at long range, which is the inverse of the crystal's electronic permittivity, and is half way between at 0.4 Å.", "As the Fermi level rises through the gap, the defect's charge goes from +1 to 0, then −1. (+1/0) lies 1.36 eV above the valence-band top and 0.08 eV below the conduction-band bottom. (0/−1) lies 1.39 eV above the valence-band top and 0.05 eV below the conduction-band bottom.", "Counting from the valence-band top, the study from r²SCAN+rVV10's energies, in HSE06's gap of 1.2 eV, has (+1/0) at 1.02 eV; (0/−1) at 1.10 eV. That puts (+1/0) 0.13 eV and (0/−1) 0.05 eV below HSE06's conduction-band bottom.", "At a charge of +1, it has 2 S at 2.47 Å and 2 Te at 2.78 Å, where In had 2 S at 2.50 Å and 2 Te at 2.78 Å. At a charge of 0, with one unpaired electron and 84% of the atoms' spin on one Sn, two Te and two S, it has 2 S at 2.61 Å and 2 Te at 2.90 Å, where In had 2 S at 2.50 Å and 2 Te at 2.78 Å. At a charge of −1, it has 2 S at 2.74 to 2.79 Å and 2 Te at 3.00 to 3.03 Å, where In had 2 S at 2.50 Å and 2 Te at 2.78 Å, and lies 0.6 Å off the site.", "The charge 0 is stable by only 0.01 eV, which is within this method's error, so it may not be stable at all. The level (0/−1) lies so near the conduction-band bottom that the charge −1 may not be stable."]}, "run_times": {"this_property": ["Our DFT code, r²SCAN DFPT permittivity and Born charges with their ground state (8 atoms, 180 k-points, further k-points of its own for the field's response): 2.2 min on 16 vCPUs (AMD EPYC).", "Our DFT code, RPA@r²SCAN dielectric matrix at one q-point with its ground state (8 atoms, 4 k-points, 949 empty bands, 150 eV screening cutoff): 39 s on 16 vCPUs (Intel Xeon).", "Our DFT code, DD-RSH-CAM single point (8 atoms, 75 k-points): 1.7 min on 16 vCPUs (AMD EPYC).", "Our DFT code, DD-RSH-CAM's screened stand-in single point with band energies (8 atoms, 75 k-points, bands at 1 k-point): 1.9 min on 16 vCPUs (AMD EPYC).", "Our DFT code, r²SCAN single point, 2 runs (8 atoms): 7 s (45 k-points) and 15 s (180 k-points) on 4 vCPUs (AMD EPYC).", "Our DFT code, r²SCAN single point with band energies (8 atoms, 5×5×5 k-mesh, bands at 171 k-points): 21 s on 16 vCPUs (AMD EPYC).", "Our DFT code, r²SCAN single point with band energies (8 atoms, 5×5×5 k-mesh, bands at 5 k-points): 23 s on 4 vCPUs (AMD EPYC).", "Our DFT code, HSE06 single point with band energies (8 atoms, 75 k-points, bands at 1 k-point): 2.2 min on 16 vCPUs (AMD EPYC).", "Our DFT code, HSE06 single point (8 atoms, 75 k-points): 1.8 min on 16 vCPUs (AMD EPYC).", "Our DFT code, r²SCAN single point with band energies (8 atoms, 80 k-points, bands at 4 k-points): 12 s on 4 vCPUs (AMD EPYC).", "Our DFT code, r²SCAN DFPT Γ-point phonons, permittivity and Born charges with their ground state (8 atoms, 180 k-points, further k-points of its own for the field's response): 2.6 min on 16 vCPUs (AMD EPYC).", "pydefect, finite-size charge corrections, 17 runs: 2 to 3 s each on 4 vCPUs, summing to 37 s.", "Its runs, timed or not, include those on the perfect crystal, and the semilocal search for the defect's structures."]}}